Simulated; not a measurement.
{"formula": "Nb6SI9", "space_group": "P-1", "property": "orbital make-up of the electronic states", "method": {"name": "r²SCAN+rVV10, with Löwdin's projections of the states", "program": "our DFT code", "known_error": "In our tests on 61 crystals, our DFT code and VASP agreed within 0.05 eV on a centre and 1 point on a share nine times in ten, but another choice of orbitals often changes a share by 10 to 60% of itself, and typically moves a centre by 0.1 eV, or by 0.3 for an early metal's d and 0.7 for a metal's p."}, "notes": ["Our DFT code projects the states on free atoms' orbitals, made orthogonal by Löwdin's method, and our own script averages over energy, so counts and shares are approximate.", "A shell's centre is the mean energy of the middle 80% of its filled states, over all its element's atoms, and its marks are the means around their 10% and 90% points. Its count includes its share of the bonds, so a formally empty shell has one too.", "Energies are from the valence-band top, and states are counted down to −17 eV. A shell may have gaps between its marks, so its centre is a mean and needn't be a level. Weight in a distant band can pull a mark far out, and the centre too.", "The shares of the highest filled and the lowest empty state are means over any states that are degenerate with them. Those within 0.3 eV can differ, since a flatter band nearby can outweigh that state.", "The rest of the states lies in shells that aren't named, such as most elements' outer s, or in no orbital, as between the atoms. Most metals' empty p shells aren't projected on, so their neighbours' counts and shares take in part of that weight.", "These states are calculated without spin–orbit coupling, which would split I 5p.", "The remaining notes are on the crystal's structure and ground state.", "Without a U, the gap in r²SCAN+rVV10 of a compound with moments on an open d shell can be several times too narrow.", "r²SCAN+rVV10 can choose the wrong magnetic order, or give one to a crystal that really has none."], "values": {"filled_shells": {"Nb 4d": {"electrons_per_atom": 4.3, "centre_eV": -1.99, "lower_mark_eV": null, "upper_mark_eV": -0.2}, "S 3p": {"electrons_per_atom": 4.3, "centre_eV": -5.61, "lower_mark_eV": null, "upper_mark_eV": -3.3}, "I 5p": {"electrons_per_atom": 5.2, "centre_eV": -3.29, "lower_mark_eV": -4.8, "upper_mark_eV": -1.4}}, "shares_within_0.3_eV_of_the_valence_band_top_percent": {"Nb 4d": 75, "I 5p": 21, "S 3p": 1, "the rest": 3}, "shares_within_0.3_eV_of_the_conduction_band_bottom_percent": {"Nb 4d": 85, "I 5p": 9, "S 3p": 1, "the rest": 4}, "shares_of_the_highest_filled_state_percent": {"Nb 4d": 66, "I 5p": 31, "the rest": 3}, "shares_of_the_lowest_empty_state_percent": {"Nb 4d": 85, "I 5p": 9, "S 3p": 2, "the rest": 4}}, "structure": {"cell": {"a": 10.022, "b": 10.517, "c": 11.688, "alpha": 105.46, "beta": 104.46, "gamma": 112.39}, "sites": [["Nb", "2i", 0.0207, 0.3508, 0.4092], ["Nb", "2i", 0.1036, 0.4738, 0.6757], ["Nb", "2i", 0.2365, 0.6563, 0.527], ["Nb", "2i", 0.3163, 0.9856, 0.9271], ["Nb", "2i", 0.3902, 0.759, 0.9616], ["Nb", "2i", 0.4759, 0.0561, 0.1865], ["S", "2i", 0.2585, 0.745, 0.7495], ["I", "2i", -0.0024, 0.921, 0.7714], ["I", "2i", 0.1026, 0.8396, 0.4604], ["I", "2i", 0.1505, 0.5084, 0.2573], ["I", "2i", 0.1673, 0.8076, 0.058], ["I", "2i", 0.2445, 0.4425, 0.906], ["I", "2i", 0.3318, 0.4413, 0.5771], ["I", "2i", 0.361, 0.2495, 0.1183], ["I", "2i", 0.4224, 0.1579, 0.777], ["I", "2i", 0.4502, 0.14, 0.4309]], "relaxed_in": "r²SCAN+rVV10", "starting_structure": "a calculated one from the Materials Project"}, "ground_state": {"method": "r²SCAN+rVV10", "program": "our DFT code", "energy_above_hull_meV_per_atom": 0, "magnetic_order": "ferrimagnetic"}, "notes_on_the_results": {"notes": ["Part of Nb 4d lies far down, among the s bands, which pull its lower mark down to −6.3 eV, so that isn't given as a value.", "Part of S 3p lies far down, among the s bands, which pull its lower mark down to −6.5 eV, so that isn't given as a value.", "The remaining notes are on the crystal's structure and ground state.", "Its opposed Nb moments are equal, as in an antiferromagnet, and it counts as ferrimagnetic only because no symmetry relates their sites."]}, "run_times": {"this_property": ["Our DFT code, r²SCAN+rVV10 single point with density of states (32 atoms, 48 k-points, 294-point k-mesh for the density of states, spin-polarised): 31 min on 16 vCPUs (AMD EPYC)."]}}